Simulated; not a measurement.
{"formula": "Sc3AlC", "space_group": "Pm-3m", "property": "surface energy and work function", "of": {"face": "(1 1 1)", "terminations": ["C, with Sc3Al at 1.30 Å beneath it as cut", "Sc3Al, with C at 1.30 Å beneath it as cut"]}, "method": {"name": "r²SCAN on a slab", "program": "dft", "known_error": "In our r²SCAN tests, work functions were 0.2 eV too low on average and up to 0.7 (37 faces of 16 crystals), and five elements' mean surface energies within 21% of measurement; compounds' are untested."}, "notes": ["The surface stress is rough: in our test on one face of a metal, it went from 0.8 to 1.9 N/m with the mesh and the thickness.", "The cut breaks 17.1 Sc–Al (3.18 Å), 17.1 Sc–Sc (3.18 Å) and 8.5 Sc–C (2.25 Å) bonds per nm², for the two new faces together.", "The slab's two sides differ, so its energy and stress are their means, and any pair of numbers is in the order of the terminations.", "The slab is bare and stoichiometric. A learned potential (PET-OMat) chose its cut and starting positions, from which r²SCAN relaxed it, with its middle held. A reconstruction may have been missed, and no other thickness was tried."], "values": {"mean_surface_energy_J_per_m2": 2.27, "work_function_eV": [4.69, 3.82], "mean_tensile_surface_stress_averaged_over_directions_N_per_m": 0.0, "outer_atoms_move_out_from_slab_middle_A": [{"C": -0.28}, {"Al": -0.07, "Sc": -0.06}]}, "structure": {"cell": {"a": 4.502}, "sites": [["Sc", "3c", 0, 0.5, 0.5], ["Al", "1a", 0, 0, 0], ["C", "1b", 0.5, 0.5, 0.5]], "relaxed_in": "r²SCAN", "starting_structure": "a calculated one from the Materials Project", "slab": {"atoms": 30, "thickness_A": 15.6, "surface_cell": {"a": 6.37, "b": 6.37, "gamma": 60.0}}}, "ground_state": {"method": "r²SCAN", "program": "dft", "energy_above_hull_meV_per_atom": 0, "magnetic_order": "none"}, "notes_on_the_results": {"notes": ["Another cut of this face gives 2.2 J/m²."]}, "run_times": {"this_property": ["The learned potential PET-OMat, first guess at the structure, which DFT may not use (5 atoms): 6 s on 4 vCPUs (AMD EPYC).", "The learned potential PET-OMat, screening and relaxations of candidate slabs, 3 runs (at most 112 atoms): from 26 s (1 face) to 1.9 min (7 faces) on 16 vCPUs (AMD EPYC), summing to 2.9 min.", "r²SCAN relaxation in a fixed cell, 4 runs (cell with vacuum): from 12 s (15 atoms, 64 k-points, 4 steps) to 88 s (60 atoms, 24 k-points, 5 steps) on 16 vCPUs (AMD EPYC), summing to 2.9 min.", "r²SCAN single point, 4 runs: from 12 s (5 atoms, 2,160 k-points) to 29 s (5 atoms, 2,268 k-points) on 4 vCPUs (AMD EPYC), summing to 92 s.", "r²SCAN single point, 4 runs: from 27 s (30 atoms, 81 k-points, cell with vacuum) to 50 s (60 atoms, 45 k-points, cell with vacuum) on 16 vCPUs (AMD EPYC), summing to 2.3 min.", "Together these used 2.3 vCPU-hours.", "These runs were for 4 cuts of its faces together."]}}